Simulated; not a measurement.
{"formula": "Ba4Mn2O7", "space_group": "Cmce", "property": "magnetocrystalline anisotropy and orbital moments", "method": {"name": "r²SCAN with spin–orbit coupling, in the projected form, by second variation, without the spins' canting", "program": "dft", "known_error": "Our tests hardly cover such a crystal, and so don't give its error. r²SCAN has no unique form for spins that can tilt. On 60 random magnets with small cells, in the DFT code but with older PAW data and coarser k-meshes, the spin–orbit part in its multicollinear form, which we trust less, differed from the projected form's by a median of 21%, and had the other sign for 6."}, "notes": ["The anisotropy is for 0 K, and includes the dipolar energy. We haven't tested the orbital moments against measurements.", "An element's sites are numbered as they come in the structure.", "The remaining notes are on the crystal's structure and ground state.", "In our tests on oxides, the gap in r²SCAN with a U missed measured ones by 0.5 eV on average, and was about as often too wide as too narrow.", "r²SCAN+U can choose the wrong magnetic order, or give one to a crystal that really has none."], "caution": "Some of these results are doubtful; see the notes after them.", "structure": {"cell": {"a": 13.134, "b": 5.714, "c": 11.303}, "sites": [["Ba", "16g", 0.1457, 0.2384, 0.1271], ["Mn", "8f", 0, 0.2398, 0.8714], ["O", "4a", 0, 0, 0], ["O", "8f", 0, 0.0011, 0.2672], ["O", "16g", 0.148, 0.2354, 0.384]], "relaxed_in": "r²SCAN+U (U = 1.7 eV on Mn)", "starting_structure": "a guess, made by putting other elements into another crystal's structure, and relaxing or resizing it with learned potentials"}, "values": {"anisotropy_constant_MJ_per_m3": 0.077, "anisotropy_energy_meV_per_magnetic_atom": 0.051, "easy_axis": "c", "hard_axis": "a", "direction_is_clear_of_the_known_error": null, "orbital_moments_μB": {"spins along c": {"Mn": -0.011}, "spins along b": {"Mn": -0.009}}}, "ground_state": {"method": "r²SCAN+U", "program": "dft", "energy_above_hull_meV_per_atom": 0, "magnetic_order": "antiferromagnetic"}, "notes_on_the_results": {"notes": ["In the calculated order, spins are parallel out to 3.96 Å, and opposed in all of the Mn–Mn pairs at 3.99 Å and in all at 4.16 Å. The real crystal's pattern can be another.", "These values may be far off, even in sign, since it is an insulator whose Mn has 4 of one spin's d orbitals, and none of the other's, over 80% full.", "Spin–orbit coupling is added to the collinear state by second variation. In r²SCAN the spin moments within atomic spheres are Mn ±3.12, O2 ±0.09 μB. This calculation leaves out the U, so its moments and gap differ from the ground state's. Without spin–orbit coupling, and on a rough k-mesh, the gap is about 2.0 eV.", "The easiest direction comes out as c. Spins along b cost 0.051 meV per magnetic atom more, and along a, the hardest, 0.291. The barrier between the first two is K = 0.077 MJ/m³. In our tests on insulators semilocal functionals have missed by as much as this K, so which direction is easiest is in some doubt.", "In meV per magnetic atom, the energy along b less that along c is made of +0.084 from spin–orbit coupling in second variation and −0.033 from the dipolar fields between the atoms (without a sample's shape). Half the change in each element's spin–orbit energy is Ba +0.015, Mn +0.071, O −0.002. That splits what two elements cause together equally between them, and would add up to the first part if second order were exact.", "Orbital moments are means over a site's atoms, projected on orthogonalised (Löwdin) atomic orbitals, in second variation, and positive where parallel to the atom's spin.", "The dipolar part is summed over the spin density of the run without spin–orbit coupling. It leaves out each atom's field on itself, taking an atom to be all the points that lie nearest to it. With touching spheres as the atoms, it would be −0.030 meV per magnetic atom, in place of −0.033.", "In its projected form, r²SCAN sees the spin density only along the direction that is being tested, so a tilt of the spins away from that direction has no exchange field. Symmetry lets the spins cant when they lie along some of these directions. The projected form leaves out the energy of that canting, which can exceed the whole anisotropy, and reverse its sign. Second variation in the multicollinear form, which includes canting but can also give an ion a false anisotropy, above all one of spin ½, would make the whole energy along b less that along c +0.052 meV per magnetic atom, in place of +0.051.", "The finest k-mesh has 192 points, with a smearing of 0.05 eV. The directions are compared by their free energies at that smearing. The PAW data and the cutoff, of 594 eV, are the defaults of the DFT code."]}, "run_times": {"this_property": ["r²SCAN single point (26 atoms, 24 k-points, spin-polarised): 41 s on 8 vCPUs (Intel Xeon).", "NumPy and SciPy, dipolar sum over the spin density: 36 s on 8 vCPUs (Intel Xeon).", "r²SCAN single point with force-theorem magnetic anisotropy, continued from the converged state, 3 runs (26 atoms, 24 k-points, spin-polarised): from 2.8 min to 11 min (192-point k-mesh for the non-self-consistent bands) on 8 vCPUs (Intel Xeon), summing to 21 min.", "Together these used 3.0 vCPU-hours."]}}